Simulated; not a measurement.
{"formula": "CaIn2P2", "space_group": "R-3m", "property": "band gap under pressure", "method": {"name": "r²SCAN+rVV10, from cells of slightly less and more volume with the shape and atoms relaxed, at 0 K", "program": "dft", "known_error": "In our tests of r²SCAN on nine mostly stiff crystals without moments, the gap's dE/d ln V was on average 1.0 eV from the measured one and its dE/dP 7 meV per GPa, though a soft crystal's error per GPa can be many times that."}, "caution": "The crystal's structure or ground state is in some doubt; see the notes after the results.", "structure": {"cell": {"a": 4.037, "c": 26.088}, "sites": [["Ca", "3a", 0, 0, 0], ["In", "6c", 0, 0, 0.4468], ["P", "6c", 0, 0, 0.265]], "relaxed_in": "r²SCAN+rVV10", "starting_structure": "a calculated one from the Alexandria database"}, "values": {"gap_slope_with_pressure_meV_per_GPa": 43.5, "gap_slope_with_log_volume_eV": -2.7, "least_direct_gap_slope_with_log_volume_eV": -6.02, "hydrostatic_bulk_modulus_GPa": 62.1}, "ground_state": {"method": "r²SCAN+rVV10", "program": "dft", "energy_above_hull_meV_per_atom": 0, "band_gap_eV": 0.82, "magnetic_order": "none"}, "notes_on_the_results": {"notes": ["With 2% less and more volume (steps of 0.02 in ln V), and the shape and atoms relaxed, the pressure changes by +1.29 and −1.19 GPa, which is a bulk modulus of 62.1 GPa. Each 1% of volume changes a by 0.33% and c by 0.34%.", "The r²SCAN+rVV10 gap changes by +54 meV when squeezed and by −54 meV when stretched, so dE/d ln V is −2.70 eV and dE/dP is 43.5 meV per GPa.", "The least direct gap changes by +122 meV when squeezed and by −119 meV when stretched, so its dE/d ln V is −6.02 eV and its dE/dP is 97.1 meV per GPa.", "The remaining notes are on the crystal's structure and ground state.", "At its size, the gap in r²SCAN+rVV10 is typically 20 to 40% too narrow, by our tests, and can be under half the real one."]}, "run_times": {"this_property": ["r²SCAN+rVV10 relaxation in a fixed cell, 4 runs (5 atoms, 392 k-points): from 6 s (1 step) to 9 s (4 steps) on 16 vCPUs (AMD EPYC), summing to 27 s.", "r²SCAN+rVV10 relaxation in a fixed cell (5 atoms, 392 k-points, 3 steps): 13 s on 4 vCPUs (AMD EPYC).", "r²SCAN+rVV10 single point with band energies, 3 runs (5 atoms, 242 k-points, bands at 39 k-points): 7 to 8 s each on 4 vCPUs (AMD EPYC), summing to 23 s.", "Together these used 9.6 vCPU-minutes."]}}